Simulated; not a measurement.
{"formula": "Fr3BrF2", "space_group": "Immm", "property": "refractive index and optical absorption", "method": {"name": "r²SCAN+rVV10 by independent particles, moved to HSE06's gap, without excitons, local fields, phonons or spin–orbit coupling", "program": "dft", "known_error": "In our tests on 54 crystals with direct gaps over 1.2 eV, it missed the refractive index measured below the gap by 3% on average, while Abbe numbers were about a quarter too high, and absorption near the edge was often only half the measured."}, "notes": ["The onsets rest on HSE06's gap, which is too narrow in such halides, and leave out excitons, which lower a real edge and so take back part of that error. In our tests on five, that gap lay from 1.5 eV under the measured edge of absorption to 0.3 above it.", "The remaining notes are on the crystal's structure and ground state.", "Nearly all the compounds of Fr from which the hull is built are copies of like elements' compounds, so a missing competing phase is likelier than usual.", "The gap of a halide in r²SCAN+rVV10 is typically 25 to 35% too narrow, by our tests.", "With spin–orbit coupling a gap in r²SCAN+rVV10 is usually too narrow, so it needn't be nearer the real one than the gap without."], "caution": "Some of these results are doubtful; see the notes after them.", "structure": {"cell": {"a": 4.673, "b": 6.02, "c": 15.469}, "sites": [["Fr", "2a", 0, 0, 0], ["Fr", "4j", 0.5, 0, 0.3045], ["Br", "2c", 0.5, 0.5, 0], ["F", "4i", 0, 0, 0.1889]], "relaxed_in": "r²SCAN+rVV10", "starting_structure": "a guess, made by putting other elements into another crystal's structure, with its cell estimated from like compounds, by learned potentials and a fit to DFT's volumes"}, "values": {"refractive_index_at_long_wavelengths": 1.63, "electronic_permittivity": 2.65, "refractive_index_at_589_nm": 1.65, "refractive_index_at_589_nm_by_polarisation": {"along a": 1.65, "along b": 1.65, "along c": 1.64}, "birefringence_at_long_wavelengths": 0.009, "birefringence_at_589_nm": 0.011, "abbe_number": 46, "onset_of_direct_absorption_at_1_per_μm_eV": 5.29, "onset_above_band_gap_eV": 0.12, "onset_of_direct_absorption_at_10_per_μm_eV": 6.59, "direct_absorption_at_589_nm_per_μm": 0, "efficiency_of_an_ideal_solar_cell_0.5_μm_thick_by_direct_absorption_percent": 0.0}, "ground_state": {"method": "r²SCAN+rVV10", "program": "dft", "energy_above_hull_meV_per_atom": 39, "magnetic_order": "none"}, "notes_on_the_results": {"notes": ["Every transition is moved up by 0.72 eV, which makes the least direct gap 5.18 eV, as in HSE06. That is also its band gap, to within 0.02 eV.", "The transition across r²SCAN+rVV10's least direct gap, at Γ, is allowed: its Kane energy 2|p|²/m is 1.11 eV, as a mean over polarisations (3.3 along a, 0.00 along b and 0.00 along c). Another strong transition lies only 0.08 eV higher, and isn't counted.", "Some polarisation reaches 1 per μm at 5.21 eV, and at 5.41 eV all of them do, a spread of 0.19 eV. By axis, it is first reached at 5.21 eV along a, 5.28 eV along b and 5.41 eV along c.", "Up to 12 eV, the mean ε₂, smoothed by 0.1 eV, has peaks of 2.4 at 7.9 eV and 2.5 at 10.4 eV.", "Spin–orbit coupling, which is left out, narrows the least direct gap by 0.21 eV, and may move the onsets by as much."]}, "run_times": {"this_property": ["HSE06 single point with band energies (6 atoms, 32 k-points, bands at 4 k-points): 18 s on 16 vCPUs (AMD EPYC).", "r²SCAN+rVV10 single point with independent-particle optics, 2 runs (6 atoms, 72 k-points): 42 s (1 k-point for the optics, 18 empty bands) and 3.3 min (38 empty bands, k·p interpolation between the k-points) on 4 vCPUs (Intel Xeon).", "Together these used 21 vCPU-minutes."]}}